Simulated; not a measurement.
{"series": "on θ-TaN(0001), with a full layer of NH in the places of the next N: first Ta(NtBu)L₃ binds at N–H and loses L as HL; and in this step NH₃ replaces the grafted group's L with NH₂, releasing HL", "what_changes": "the ligand L", "about": "These values are gathered from the members' own records, and the series may have further members that aren't given here. A pair of members is compared in the methods that have both. The methods disagree on it if two put it in opposite orders, each by more than any stated margin, and it's otherwise too close to tell if one is within that margin. Signs are counted likewise. A percentage is null where the mean size is within the margin. Agreement between methods doesn't show that they're right.", "quantities": [{"quantity": "the adsorption energy, in eV", "methods_and_checks": ["Plane-wave PAW DFT on slabs in the DFT code, with no zero-point terms. A learned potential proposed the structures, r²SCAN+rVV10 converged them, and any other method is a single point on those. This sort of step missed our check against measurements. Against 4 measured apparent activation energies, of silanes with silica's OH and of water with Al–CH₃, with zero-point terms added, r²SCAN+rVV10 was off by 0.27 eV on average (31% of their mean size), and too low in 2. On the same structures the error was 0.26 eV (30%) in HSE06-D3(BJ), 0.28 eV (33%) in rev-vdW-DF2, 0.48 eV (56%) in RPBE. Of 5 differences over 0.3 eV between those cases, r²SCAN+rVV10 had the right sign in 3, and was off by 0.45 eV (55%) on average. One reference was measured in supercritical CO₂, and one is our slope through two measured rates. No barrier of a metal precursor, or on a nitride, was checked. As a rough test of energies, one molecule's ligand exchanges in r²SCAN+rVV10 released this share of a whole cycle's measured heat, which includes the film's condensation: 72% for Al₂O₃. RPBE has no dispersion term, so can put a state that dispersion binds, as it does a large adsorbed molecule, far too high. The methods' agreement is therefore also counted without it."], "members": [{"member": "NEtMe", "note": "Its own record lists a doubt.", "r²SCAN+rVV10": -0.39, "rev-vdW-DF2": -0.31, "RPBE": 0.17}, {"member": "NEt₂", "note": "Its own record lists a doubt.", "r²SCAN+rVV10": -0.21, "rev-vdW-DF2": -0.12, "RPBE": 0.19}, {"member": "NMe₂", "note": "Its own record lists a doubt. The program warned of one of its states in rev-vdW-DF2.", "r²SCAN+rVV10": -0.36, "rev-vdW-DF2": -0.27, "RPBE": 0.13}], "agreement": {"margin": 0.03, "all methods but RPBE": {"on_each_member's_sign": {"agree": 3, "disagree": 0}, "on_each_pair's_order": {"agree": 2, "disagree": 0, "too_close_to_tell": 1}}, "all methods": {"on_each_member's_sign": {"agree": 0, "disagree": 3}, "on_each_pair's_order": {"agree": 1, "disagree": 1, "too_close_to_tell": 1}}, "rev-vdW-DF2 against r²SCAN+rVV10": {"on_each_member's_sign": {"agree": 3, "disagree": 0}, "on_each_pair's_order": {"agree": 2, "disagree": 0, "too_close_to_tell": 1}, "mean_difference": 0.0867, "mean_absolute_difference_as_percent_of_the_mean_size": 27.1, "mean_absolute_difference_in_changes_between_members_as_percent_of_their_mean_size": 5.6}, "RPBE against r²SCAN+rVV10": {"on_each_member's_sign": {"agree": 0, "disagree": 3}, "on_each_pair's_order": {"agree": 1, "disagree": 0, "too_close_to_tell": 2}, "mean_difference": 0.483, "mean_absolute_difference_as_percent_of_the_mean_size": 151.0, "mean_absolute_difference_in_changes_between_members_as_percent_of_their_mean_size": 88.9}}}, {"quantity": "the reaction energy, in eV"}]}